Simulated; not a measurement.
{"what": "the O 1s and Hf 4f XPS lines at a defect", "defect": "interstitial H", "place": "0.7 Å into the amorphous SiO₂ from interface 2, amorphous HfO₂ over amorphous SiO₂", "stack": "amorphous HfO₂ on amorphous SiO₂", "series": ["XPS lines: interstitial H in a stack of amorphous HfO₂ on amorphous SiO₂, by its depth at interface 2, amorphous HfO₂ over amorphous SiO₂"], "model": "The clean cell has 225 atoms and is 11.0 × 11.0 Å in the plane. It repeats 12 Å of amorphous HfO₂ and 12 Å of amorphous SiO₂, with no vacuum. The periodic stack has 12 Å of amorphous HfO₂ and 12 Å of amorphous SiO₂, with two abrupt interfaces and no hydrogen. Both glasses were melted and quenched together, with walls to keep their cations from mixing, on the learned potential NEP89, and then annealed on the learned potential PET-MAD, while a restraint kept the layers from polarising along the normal. This one was chosen from 12 that r²SCAN relaxed, by their energies, gaps, built-in fields and odd coordinations. r²SCAN aged it by keeping whichever of 441 local disturbances lowered it, and relaxed its atoms and its period at a fixed area. It is one model of many possible local structures.", "method": "XPS binding energies by ΔSCF in VASP 6.6.1, with plane waves to 420 eV and PAW potentials, in the screened hybrid HSE06, the meta-GGA r²SCAN and the GGA PBEsol, each self-consistent. A binding energy is the total energy with one core electron taken from one atom, less the ground state's, with the atoms held. The valence electrons relax about the hole. The hole is spherical and has no spin, and the other core electrons are frozen, so there are no multiplets, spin–orbit splittings, satellites or widths. The structures were relaxed beforehand in our DFT code's HSE06. The runs have the one k-point (¼, ¼, ¼). The electron leaves the cell, and the hole's periodic images are removed by this study's own solution of Komsa and Pasquarello's model, with the layers' calculated optical permittivities. That leaves a lone hole at its nearest interface, with the thick layer on each side going on for ever, and with any layer of under 8.5 Å between them as it is. No layer has free carriers. The defect has the lowest form that a search found near its site, from starts that were built by rule or proposed by learned potentials. It's named as it was built, and its bonds show what it became. Only a few of the added and near atoms have a hole. Most near ones were picked for a bond to an added atom or for the largest change of their potential in our DFT code, so they aren't typical. Each charge has the spin that a search for lower electronic states found in our DFT code, and keeps it with the hole. Of the charges that stayed at the defect, those given are up to three that HSE06 has lowest as the Fermi level crosses the gap of amorphous HfO₂, with the one at its top, and the neutral one of a bare O vacancy. None under −4 was tried, and those over +4 only for some impurities and added protons. The defect's own images are removed by that model too, with static permittivities, and its cell is lined up with the clean stack at the far atoms. The PAW files are H, Hf_sv_GW, O and Si_GW. VASP's warning from BRMIX comes once, as a charged cell's run starts from neutral atoms' densities, and is harmless there. Where mixing didn't settle, a run went on by direct minimisation, and any error from FEXCP is that first try's.", "known_errors": "Against measurements, this study's HSE06 values (r²SCAN's at metals) were off on average by 0.32 eV (28.4%) in 55 shifts of atoms at interfaces or defects (with the right sign in 50 of the 51 of 0.3 eV or more), 0.33 eV (12.1%) in 16 shifts between layers (with the right sign in 16 of the 16 of 0.3 eV or more) and 0.42 eV (42% of a typical shift of 1 eV) in 38 lines counted from another element's or from a metal's Fermi level. Our marks are 25% with nine right signs in ten for each of the first two groups, and 0.5 eV for the third. By those, the first misses. Without GeO₂'s values, whose miss led us to change Ge's PAW file, the first group was 0.29 eV (26.6%) off, and the first misses. 49 more measured values have no calculated one. A measured peak's assignment to a bonding is itself often inferred, and some were measured on another shell, as Ga's and Ge's 3d. Of the shifts in the first two groups, O's 12 were 0.50 eV (32.1%) off. As a test of the frozen core, HSE06's shifts between gas molecules were set against all-electron ΔSCF in PySCF: O 1s was, on average over 15 shifts, 0.02 eV (1%) off; Hf 4f was, on average over 3 shifts, 0.29 eV (21%) too large. In r²SCAN, a cell of twice the area moved six shifts in three clean stacks by up to 0.04 eV (4% of a shift of 1 eV), and a 4 × 4 mesh of k-points by up to 0.01. A shift between two layers includes this model's interface dipole. Its error can only be judged from the band offsets, which have the functional's own error too. In our DFT code's HSE06 its barrier for holes from amorphous HfO₂ into amorphous SiO₂, as a mean over its interfaces, is 0.37 eV (36%) under the median of 2 laboratories' measurements. Over this study's defects the size checks average 0.02, 0.03 and 0.07 eV at charges 0, ±1 and ±2 (about 9, 3 and 6% of the initial-state changes), though far-reaching forms have none. At ±3 and ±4, where few have one, the correction for the defect's images averages 0.4 eV (25%). No higher charge has one, so those are the least sure. ", "notes": ["With the defect in charge +1, 4 bonds beyond the defect's own atoms have formed or broken, so the changes include a rearrangement of the stack."], "conventions": "A shift is positive where the binding energy is higher, and counts from a layer's mean line in the clean stack: O 1s and Hf 4f from that of the amorphous HfO₂. A mean line is that of the layer's regular inner atoms, with their mean initial state and the mean screening of up to three of them. A shift's initial-state part is that of the core's Kohn–Sham level in the ground state, and its final-state part is the rest, which comes from how the hole is screened. Each binding energy is calculated as a difference from the same line in a gas, and put on an absolute scale by the measured O 1s at 539.9 eV in H₂O (as given in Huang, J. Chem. Theory Comput., 20, 7990, 2024). A shift uses no measured value. The valence edge of amorphous HfO₂ is its bulk's, at the layer's middle in the clean stack, in each functional's own bands, and a crystal's includes spin–orbit coupling. Its distance from this cell's last filled level is our DFT code's, with r²SCAN's for PBEsol. A measurement from the Fermi level is higher by that level's height over the edge. An IAO charge is an atom's charge in our DFT code's intrinsic atomic orbitals, in HSE06, without the hole. Atoms keep their numbers in the clean stack. A depth counts from the plane that divides two layers, which an interface's own atoms can lie on either side of. Interface 1 is amorphous HfO₂ under amorphous SiO₂. Interface 2 is amorphous HfO₂ over amorphous SiO₂. Added atoms follow the last. A change is an atom's binding energy with the defect, less its own in the clean stack. Places in Å count from the defect's centre, with z across the layers. A size check is what a cell of twice the area, relaxed again, would add to a line's initial-state part, going by the potential at that atom in our DFT code's HSE06. The values don't include it.", "mean_lines_of_the_clean_stack": [{"line": "Hf 4f", "layer": "amorphous HfO₂", "inner_atoms": 22, "of_which_a_hole_counts_in_the_mean": 3, "shift_eV": "the zero", "Hf 4f binding energy from the valence edge of amorphous HfO₂, less that of gaseous HfF₄ from the vacuum, eV": {"HSE06": -11.5, "r²SCAN": -10.71, "PBEsol": -10.43}, "standard_deviation_of_their_initial_state_shifts_in_PBEsol_eV": 0.26, "slope_of_the_layer's_initial_state_shifts_along_z_in_PBEsol_eV_per_nm": -0.24, "part of the line that is screening by the other layers, in the continuum model, eV": 0.05}, {"line": "O 1s", "layer": "amorphous HfO₂", "inner_atoms": 38, "of_which_a_hole_counts_in_the_mean": 3, "shift_eV": "the zero", "O 1s binding energy from the valence edge of amorphous HfO₂, eV": {"HSE06": 527.54, "r²SCAN": 528.27, "PBEsol": 528.68}, "standard_deviation_of_their_initial_state_shifts_in_PBEsol_eV": 0.28, "slope_of_the_layer's_initial_state_shifts_along_z_in_PBEsol_eV_per_nm": -0.24, "part of the line that is screening by the other layers, in the continuum model, eV": 0.06}, {"line": "O 1s", "layer": "amorphous SiO₂", "inner_atoms": 34, "of_which_a_hole_counts_in_the_mean": 3, "shift_eV": {"HSE06": 1.75, "r²SCAN": 1.81, "PBEsol": 1.71}, "O 1s binding energy from the valence edge of amorphous HfO₂, eV": {"HSE06": 529.28, "r²SCAN": 530.08, "PBEsol": 530.39}, "standard_deviation_of_their_initial_state_shifts_in_PBEsol_eV": 0.18, "slope_of_the_layer's_initial_state_shifts_along_z_in_PBEsol_eV_per_nm": -0.17, "part of the line that is screening by the other layers, in the continuum model, eV": -0.1}], "the_same_atoms_in_the_clean_stack": [{"atom": "O203", "place": "2.5 Å into the amorphous HfO₂ from interface 2", "bonds_angstrom": {"Hf39": 2.065, "Hf32": 2.069, "Hf31": 2.361}, "bond_angles_degrees": [103, 120, 125], "iao_charge": -0.8, "O 1s shift, eV": {"HSE06": 0.11, "r²SCAN": 0.13, "PBEsol": 0.1}, "parts_of_PBEsol's_shift_eV": {"initial_state": 0.15, "final_state": -0.05}}, {"atom": "Hf21", "place": "0.2 Å into the amorphous HfO₂ from interface 2", "bonds_angstrom": {"O170": 2.034, "O115": 2.037, "O85": 2.109, "O187": 2.109, "O102": 2.209, "O208": 2.269, "O62": 2.329}, "iao_charge": 1.64, "Hf 4f shift, eV": {"HSE06": 0.72, "r²SCAN": 0.71, "PBEsol": 0.66}, "parts_of_PBEsol's_shift_eV": {"initial_state": 0.52, "final_state": 0.14}}, {"atom": "O62", "place": "1.4 Å into the amorphous SiO₂ from interface 2", "bonds_angstrom": {"Si132": 1.7, "Si150": 1.712, "Hf21": 2.329}, "bond_angles_degrees": [90, 122, 125], "iao_charge": -0.88, "O 1s shift, eV": {"HSE06": 2.16, "r²SCAN": 2.19, "PBEsol": 2.04}, "parts_of_PBEsol's_shift_eV": {"initial_state": 1.1, "final_state": 0.94}}], "with_the_defect": [{"charge": "+1", "net_spin_moment_mu_B": 0, "Fermi levels at which our DFT code's HSE06 has it lowest of the charges that stayed at the defect, in eV over the valence edge of amorphous HfO₂ where that layer comes nearest, in a gap of 5.55 eV": [0.0, 3.79], "place": "1.3 Å into the amorphous HfO₂ from interface 2", "new_bonds_angstrom": {"Hf39–O105": 2.16, "O203–H226": 0.97}, "broken_bonds_angstrom": {"Hf2–O105": 3.1, "Hf28–O89": 3.4, "Hf31–O203": 2.91}, "atoms_with_a_hole": [{"atom": "O203", "which": "bonded to the added H", "place": "2.2 Å into the amorphous HfO₂ from interface 2", "bonds_angstrom": {"H226": 0.967, "Hf32": 2.129, "Hf39": 2.234}, "bond_angles_degrees": [112, 118, 125], "iao_charge": -0.78, "O 1s shift, eV": {"HSE06": 2.26, "r²SCAN": 2.25, "PBEsol": 2.04}, "parts_of_PBEsol's_shift_eV": {"initial_state": 1.2, "final_state": 0.84}, "change_eV": {"HSE06": 2.15, "r²SCAN": 2.12, "PBEsol": 1.95}, "parts_of_PBEsol's_change_eV": {"initial_state": 1.05, "final_state": 0.9}, "size_check_eV": 0.06}, {"atom": "Hf21", "which": "4.6 Å from the defect's centre", "place": "0.3 Å into the amorphous HfO₂ from interface 2", "bonds_angstrom": {"O170": 2.008, "O115": 2.11, "O102": 2.125, "O85": 2.13, "O187": 2.151, "O62": 2.316, "O208": 2.374}, "iao_charge": 1.64, "Hf 4f shift, eV": {"HSE06": 1.03, "r²SCAN": 1.01, "PBEsol": 0.93}, "parts_of_PBEsol's_shift_eV": {"initial_state": 0.8, "final_state": 0.13}, "change_eV": {"HSE06": 0.31, "r²SCAN": 0.3, "PBEsol": 0.26}, "parts_of_PBEsol's_change_eV": {"initial_state": 0.28, "final_state": -0.02}, "size_check_eV": 0.03}, {"atom": "O62", "which": "6.2 Å from the defect's centre", "place": "1.4 Å into the amorphous SiO₂ from interface 2", "bonds_angstrom": {"Si132": 1.71, "Si150": 1.717, "Hf21": 2.316}, "bond_angles_degrees": [92, 122, 126], "iao_charge": -0.87, "O 1s shift, eV": {"HSE06": 2.46, "r²SCAN": 2.48, "PBEsol": 2.3}, "parts_of_PBEsol's_shift_eV": {"initial_state": 1.42, "final_state": 0.88}, "change_eV": {"HSE06": 0.3, "r²SCAN": 0.29, "PBEsol": 0.26}, "parts_of_PBEsol's_change_eV": {"initial_state": 0.32, "final_state": -0.06}, "size_check_eV": -0.02}], "near_atoms_angstrom": {"H226": [0.0, 0.0, 0.0], "O203": [-0.12, -0.38, 0.88], "O59": [-0.78, 1.86, -1.33], "O74": [2.25, -0.34, -1.28], "Hf32": [1.01, -2.11, 1.37], "Hf39": [-0.87, 1.12, 2.35], "O65": [1.21, 1.52, 2.36], "O175": [0.42, 0.22, -3.03], "O85": [-1.77, -2.11, -1.44], "O105": [-2.58, -0.07, 1.79], "Si128": [-0.89, 1.15, -2.78], "O187": [-0.83, -2.98, 0.63], "Si149": [1.92, 0.61, -2.58], "Hf31": [-2.64, -1.81, 0.75], "O112": [-1.34, 2.8, 1.18], "O221": [2.69, -1.0, 1.71], "O176": [-2.18, 0.14, -2.87], "Hf21": [-1.5, -4.19, -1.02], "O62": [-2.99, -4.7, -2.72]}, "PBEsol's initial-state changes of the near atoms' lines, with no hole, eV": {"O203 1s": 1.05, "O59 1s": 0.41, "O74 1s": 0.34, "Hf32 4f": 0.27, "Hf39 4f": 0.16, "O65 1s": -0.17, "O175 1s": 0.33, "O85 1s": 0.28, "O105 1s": -0.13, "Si128 2p": 0.34, "O187 1s": 0.3, "Si149 2p": 0.32, "Hf31 4f": 0.08, "O112 1s": 0.19, "O221 1s": 0.24, "O176 1s": 0.27}}, {"charge": "−1", "net_spin_moment_mu_B": 0, "Fermi levels at which our DFT code's HSE06 has it lowest of the charges that stayed at the defect, in eV over the valence edge of amorphous HfO₂ where that layer comes nearest, in a gap of 5.55 eV": [3.8, 5.55], "place": "1.8 Å into the amorphous SiO₂ from interface 2", "new_bonds_angstrom": {"Hf21–H226": 1.83, "Hf22–O102": 2.28}, "broken_bonds_angstrom": {"Hf21–O102": 2.96}, "atoms_with_a_hole": [{"atom": "O203", "which": "5.3 Å from the defect's centre", "place": "2.5 Å into the amorphous HfO₂ from interface 2", "bonds_angstrom": {"Hf32": 2.048, "Hf39": 2.06, "Hf31": 2.372}, "bond_angles_degrees": [103, 121, 127], "iao_charge": -0.79, "O 1s shift, eV": {"HSE06": -0.03, "r²SCAN": 0.0, "PBEsol": -0.02}, "parts_of_PBEsol's_shift_eV": {"initial_state": 0.01, "final_state": -0.03}, "change_eV": {"HSE06": -0.14, "r²SCAN": -0.13, "PBEsol": -0.12}, "parts_of_PBEsol's_change_eV": {"initial_state": -0.14, "final_state": 0.02}}, {"atom": "Hf21", "which": "bonded to the added H", "place": "0.1 Å into the amorphous SiO₂ from interface 2", "bonds_angstrom": {"H226": 1.834, "O170": 2.051, "O115": 2.112, "O85": 2.145, "O187": 2.175, "O208": 2.269, "O62": 2.375}, "iao_charge": 1.47, "Hf 4f shift, eV": {"HSE06": -0.23, "r²SCAN": -0.18, "PBEsol": -0.16}, "parts_of_PBEsol's_shift_eV": {"initial_state": -0.31, "final_state": 0.15}, "change_eV": {"HSE06": -0.96, "r²SCAN": -0.89, "PBEsol": -0.83}, "parts_of_PBEsol's_change_eV": {"initial_state": -0.83, "final_state": 0.0}}, {"atom": "O62", "which": "2.6 Å from the defect's centre", "place": "1.5 Å into the amorphous SiO₂ from interface 2", "bonds_angstrom": {"Si132": 1.673, "Si150": 1.679, "Hf21": 2.375}, "bond_angles_degrees": [93, 116, 129], "iao_charge": -0.88, "O 1s shift, eV": {"HSE06": 1.56, "r²SCAN": 1.6, "PBEsol": 1.51}, "parts_of_PBEsol's_shift_eV": {"initial_state": 0.44, "final_state": 1.07}, "change_eV": {"HSE06": -0.6, "r²SCAN": -0.59, "PBEsol": -0.53}, "parts_of_PBEsol's_change_eV": {"initial_state": -0.66, "final_state": 0.13}}], "near_atoms_angstrom": {"H226": [0.0, 0.0, 0.0], "Hf21": [-0.51, -0.4, 1.72], "O85": [-0.81, 1.73, 1.71], "O62": [-2.31, -1.08, 0.32], "O170": [1.36, -1.23, 1.85], "O67": [2.53, -0.43, -0.45], "Si138": [2.18, -1.67, 0.49], "O208": [-0.8, -2.62, 1.37], "O60": [1.44, -2.86, -0.32], "O118": [-2.88, 1.53, 0.08], "Si146": [-2.0, 2.56, 0.98], "Si132": [-3.54, 0.03, 0.09], "Si143": [3.08, 0.11, -1.84], "O165": [2.0, -0.16, -3.0], "O187": [0.09, 0.47, 3.62], "O115": [-2.23, -0.05, 2.89], "Si150": [-2.38, -2.61, 1.0], "O203": [0.28, 2.97, 4.35]}, "PBEsol's initial-state changes of the near atoms' lines, with no hole, eV": {"Hf21 4f": -0.83, "O85 1s": -0.28, "O62 1s": -0.66, "O170 1s": -0.09, "O67 1s": -0.28, "Si138 2p": -0.11, "O208 1s": -0.34, "O60 1s": -0.18, "O118 1s": -0.23, "Si146 2p": -0.25, "Si132 2p": -0.33, "Si143 2p": -0.23, "O165 1s": -0.18, "O187 1s": -0.3, "O115 1s": -0.33, "Si150 2p": -0.45}}], "agreement_of_the_functionals_on_the_changes": {"margin": 0.1, "all methods": {"on_each_atom's_sign": {"agree": 6, "disagree": 0}, "on_each_pair's_order": {"agree": 14, "disagree": 0, "too_close_to_tell": 1}}, "r²SCAN against HSE06": {"on_each_atom's_sign": {"agree": 6, "disagree": 0}, "on_each_pair's_order": {"agree": 14, "disagree": 0, "too_close_to_tell": 1}, "mean_difference": 0.00667, "mean_absolute_difference_as_percent_of_the_mean_size": 3.1, "mean_absolute_difference_in_changes_between_atoms_as_percent_of_their_mean_size": 3.1}, "PBEsol against HSE06": {"on_each_atom's_sign": {"agree": 6, "disagree": 0}, "on_each_pair's_order": {"agree": 14, "disagree": 0, "too_close_to_tell": 1}, "mean_difference": -0.0117, "mean_absolute_difference_as_percent_of_the_mean_size": 11.4, "mean_absolute_difference_in_changes_between_atoms_as_percent_of_their_mean_size": 11.1}}, "median minutes for one hole on 32 CPUs, with each functional starting from the last one's orbitals": {"PBEsol": 5.5, "r²SCAN": 5.6, "HSE06": 35.1}, "run_times": ["single points of the ground state in VASP, in PBEsol, then r²SCAN, then HSE06, 3 runs (225 to 226 atoms): 2,423 to 4,284 s each on 32 vCPUs (AMD EPYC, Intel Xeon).", "single points with a core hole in VASP, in PBEsol, then r²SCAN, then HSE06, 18 runs (225 to 226 atoms): 1,866 to 5,924 s each on 32 vCPUs (AMD EPYC, Intel Xeon)."]}